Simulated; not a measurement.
{"formula": "Ag3TeSe", "space_group": "R-3m", "property": "Bader charges", "method": {"name": "r²SCAN+rVV10, with Bader's analysis of the density", "program": "our DFT code", "known_error": "In our tests on over 100 crystals, our DFT code's and VASP's mean charges of an element differed by 0.01 e in the median, and by about 0.3 e at most, in perchlorates, where our DFT code's match a calculation with all the electrons."}, "notes": ["A Bader charge is not an oxidation state: in a salt it's usually smaller, and in an alloy it also counts how the atoms share the space.", "Our own script averages the atoms' charges, and gives any maximum of the density on a bond between two like atoms of a non-metal or metalloid to those atoms.", "Electrons between the atoms, as in an electride, count as an atom's unless the density has a maximum there.", "The values leave out spin–orbit coupling.", "The remaining notes are on the crystal's structure and ground state.", "r²SCAN+rVV10 puts Cu's and Ag's filled d levels too high, so such a compound's gap is typically 0.6 to 1.1 eV too narrow, and can close."], "caution": "The crystal's structure or ground state is in some doubt; see the notes after the results.", "structure": {"cell": {"a": 8.236, "c": 13.9}, "sites": [["Ag", "18h", 0.1677, 0.8323, 0.1002], ["Te", "6c", 0, 0, 0.3532], ["Se", "6c", 0, 0, 0.145]], "relaxed_in": "r²SCAN+rVV10", "starting_structure": "a calculated one from the Alexandria database"}, "values": {"mean_charges_e": {"Ag": 0.16, "Te": 0.0, "Se": -0.5}, "mean_basin_volumes_Å3": {"Ag": 24.8, "Te": 33.2, "Se": 28.5}}, "ground_state": {"method": "r²SCAN+rVV10", "program": "our DFT code", "energy_above_hull_meV_per_atom": 169, "magnetic_order": "none"}, "notes_on_the_results": {"notes": ["The remaining notes are on the crystal's structure and ground state.", "Started from a learned potential's guess instead, DFT relaxes the crystal into another form, with space group R-3m and 26.92 Å³ per atom, which is 16 meV per atom lower.", "Another structure of this formula, one from Alexandria in space group R32, lies 121 meV per atom below the crystal."]}, "run_times": {"this_property": ["Our DFT code, r²SCAN+rVV10 single point with Bader charges (10 atoms, 400 k-points): 16 s on 16 vCPUs (Intel Xeon)."]}}